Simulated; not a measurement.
{"formula": "MgAgAu2", "space_group": "I-4m2", "property": "relaxed structure and formation energy", "method": {"name": "r²SCAN", "program": "dft", "known_error": "On alloys and other crystals with few anions or none in our tests, it missed measured formation enthalpies by 0.05 eV per atom and volumes by 1.5% on average. Its competing phases and elements may have used any of our builds. Put on one zero, their energies agreed within 0.13 meV per atom in nine of ten, but about one magnetic run in fifty ended in another state."}, "notes": ["A learned potential took the relaxation's first steps, and DFT finished it. No distortion of lower symmetry was looked for, except any that an order of spins or orbitals brings, so the crystal may be unstable against one.", "The values with spin–orbit coupling rest on a further run, with no atom moved. All the others leave it out.", "The hull is built from a list of measured and predicted phases of these elements, in the same method. Most of those were relaxed by a learned potential and then loosely by DFT, which in a few left the potential's cell as it was.", "In our tests the cohesive energies of 22 transition metals missed by 0.4 eV per atom on average, and a compound carries its elements' errors in proportion.", "The states at the Fermi level are averaged over about 0.1 eV.", "A label such as Au1 counts that element's sites, in the structure's order.", "The formation energy is relative to hcp Mg, fcc Ag and fcc Au."], "values": {"formation_energy_eV_per_atom": -0.354, "energy_above_hull_meV_per_atom": 7, "cohesive_energy_eV_per_atom": 3.21, "band_gap_eV": 0.0, "states_at_fermi_level_per_eV_per_atom": 0.27, "unenhanced_sommerfeld_coefficient_mJ_per_K2_per_mol_of_atoms": 0.64, "density_g_per_cm3": 12.61, "volume_Å3_per_atom": 17.31, "magnetic_order": "none", "formation_energy_with_spin_orbit_eV_per_atom": -0.359, "band_gap_with_spin_orbit_eV": 0.0, "states_at_fermi_level_with_spin_orbit_per_eV_per_atom": 0.28, "dimensions_of_bonding": 3, "is_polar": false, "nearest_neighbours_Å": {"Ag–Au": 2.88, "Mg–Au": 2.88}, "neighbours": {"Mg": "8 Au (4 at 2.88 and 4 at 2.92 Å) and 4 Ag at 2.92 Å [cuboctahedron]", "Ag": "8 Au (4 at 2.88 and 4 at 2.92 Å) and 4 Mg at 2.92 Å [cuboctahedron]", "Au1": "4 Mg at 2.88 Å, 4 Ag at 2.92 Å and 4 Au at 2.92 Å [cuboctahedron]", "Au2": "4 Ag at 2.88 Å, 4 Mg at 2.92 Å and 4 Au at 2.92 Å [cuboctahedron]"}, "lowest_mixture_of_other_formulas": [{"formula": "Mg2Au3", "space_group": "I4/mmm", "share_of_atoms": 0.556, "formation_energy_eV_per_atom": -0.533, "structure_is_from": "Alexandria"}, {"formula": "Ag3Au", "space_group": "Pm-3m", "share_of_atoms": 0.333, "formation_energy_eV_per_atom": -0.059, "structure_is_from": "the Materials Project"}, {"formula": "MgAu3", "space_group": "Cmcm", "share_of_atoms": 0.111, "formation_energy_eV_per_atom": -0.408, "structure_is_from": "the Materials Project"}], "energy_above_that_mixture_meV_per_atom": 7}, "structure": {"cell": {"a": 4.074, "c": 8.344}, "sites": [["Mg", "2a", 0, 0, 0], ["Ag", "2c", 0, 0.5, 0.25], ["Au", "2b", 0, 0, 0.5], ["Au", "2d", 0, 0.5, 0.75]], "relaxed_in": "r²SCAN", "before_relaxation": {"source": "a calculated one from the Alexandria database", "space_group": "I-4m2", "cell": {"a": 4.122, "c": 8.405}, "sites": [["Mg", "2a", 0, 0, 0], ["Ag", "2c", 0, 0.5, 0.25], ["Au", "2b", 0, 0, 0.5], ["Au", "2d", 0, 0.5, 0.75]]}}, "notes_on_the_results": {"notes": ["Another structure of this formula, one from Alexandria in space group Pmmn, lies 6 meV per atom below the crystal. That structure has a formation energy of −0.360 eV per atom and 17.3 Å³ per atom, and is listed with 8 atoms in its primitive cell. On its own mesh of k-points, that structure's gap is zero in r²SCAN.", "No lower state came from starting with parallel spins."]}, "run_times": {"relaxation_and_ground_state": ["The learned potential PET-MAD, first guess at the structure, which DFT may not use (4 atoms): 11 s on 4 vCPUs (Intel Xeon).", "r²SCAN single point, 4 runs (4 atoms): from 7 s (128 k-points, spin-polarised) to 11 s (432 k-points, spin-polarised, light settings) on 4 vCPUs (Intel Xeon), summing to 36 s.", "r²SCAN relaxation (4 atoms, 600 k-points, 8 steps): 20 s on 4 vCPUs (Intel Xeon).", "r²SCAN relaxation (4 atoms, 3,200 k-points, 6 steps): 9 s on 16 vCPUs (AMD EPYC).", "r²SCAN single point with band energies (4 atoms, 600 k-points, bands at 278 k-points): 23 s on 4 vCPUs (Intel Xeon).", "r²SCAN single point with density of states (4 atoms, 2,025 k-points): 34 s on 4 vCPUs (Intel Xeon).", "r²SCAN+SOC single point with density of states (4 atoms, 2,025 k-points): 21 s on 16 vCPUs (Intel Xeon).", "Together these used 16 vCPU-minutes."]}}